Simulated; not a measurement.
{"formula": "SrCuAu4Ga2", "space_group": "R-3m", "property": "optical response and colour of a metal", "method": {"name": "r²SCAN", "program": "dft", "known_error": "In our tests on 21 metals, its reflectance near 633 nm missed the measured one by 4 percentage points in the median, but by 19 to 28 in copper, TiN and AuAl₂, and in an earlier test by 38 in VN."}, "notes": ["The spectrum is that of independent particles, without local fields or spin–orbit coupling. The free electrons' damping isn't calculated, but taken as 0.1 eV. The transitions between bands are smeared by 0.1 eV, and their lifetimes, which would smooth peaks and dips, are left out.", "A reflectance is a flat surface's at normal incidence, and the colour is that of its mirror reflection in daylight. They and ε are means over polarisations. The film is free-standing and has that mean ε, and the sunlight is AM1.5G. The sphere is far smaller than the wavelength, and a value for a range is a mean over photon energy.", "r²SCAN puts the filled d bands of Au too high, so any transitions from them begin too low, in a true metal by some tenths of an eV.", "The lowest plasmon is taken as the first energy at which ε₁ rises through zero with an ε₂ under 2, or under 5 if that zero is sharp. The strongest peak of energy loss can lie far higher. Over 8 eV ε₁ often grazes zero, so the plasmon can be many eV wide, and another zero could have counted. Its energy hasn't been tested against measurement."], "structure": {"cell": {"a": 4.405, "c": 27.949}, "sites": [["Sr", "3a", 0, 0, 0], ["Cu", "3b", 0, 0, 0.5], ["Au", "6c", 0, 0, 0.1391], ["Au", "6c", 0, 0, 0.4064], ["Ga", "6c", 0, 0, 0.2413]], "relaxed_in": "r²SCAN", "starting_structure": "a calculated one from the Alexandria database"}, "values": {"unscreened_plasma_energy_of_free_electrons_eV": 5.83, "least_unscreened_plasma_energy_over_polarisations_eV": 2.83, "polarisation_of_plasmon_and_onset": "across c", "lowest_plasmon_eV": 11.85, "interband_onset_eV": null, "reflectance_percent": {"450 nm": 60, "550 nm": 70, "633 nm": 75, "650 nm": 75}, "permittivity_at_633_nm": {"ε1": -10, "ε2": 18}, "interband_ε2": {"0.5 eV": 55, "0.75 eV": 31, "1 eV": 30, "1.25 eV": 24, "1.5 eV": 20, "2 eV": 17, "3 eV": 7.9, "5 eV": 4.7}, "plasmonic_quality_−ε1/ε2_at_633_nm": 0.56, "colour_CIELAB": {"L*": 87, "a*": 2, "b*": 9, "C*": 9}, "sunlight_absorbed_by_an_opaque_piece_percent": 30, "daylight_through_a_10_nm_film_percent": 27, "width_of_hyperbolic_range_eV": 0.2, "absorption_of_a_small_sphere_in_water_um2_per_um3": {"400 to 700 nm": 22, "700 to 1350 nm": 2.7}, "mean_interband_ε2_from_800_to_2500_nm": 30}, "ground_state": {"method": "r²SCAN", "program": "dft", "energy_above_hull_meV_per_atom": 94, "magnetic_order": "none"}, "notes_on_the_results": {"notes": ["The free electrons' plasma energy is 5.83 eV (6.9 across c and 2.8 along c). The plasmon is given for light polarised across c, where the crystal conducts best. That polarisation's ε₁ first rises through zero at 7.54 eV, but with an ε₂ of 2.8 that is too damped to count as a plasmon. With such a loss a zero counts only if its width is under a fifth of its energy, and this one's width is 5.36 eV. The lowest zero that is sharp, or has little loss, is the plasmon at 11.85 eV.", "For light polarised across c, the ε₂ of the transitions between bands is already over 1 at 0.3 eV, the lowest energy that is looked at, so no onset is given. A clear window, in which it stays under 1 just above the plasmon, is looked for only where the plasmon lies under 5 eV.", "At 633 nm, by axis, ε is −17 + 8.9i across c and 3.8 + 37i along c. Depending on the polarisation, it reflects 81% across c and 62% along c, a contrast of 20 points by the unrounded values.", "The absorption of a small sphere of it in water has no strong, clear peak between 0.5 and 5 eV, but rises to 92 μm² per μm³ by 5 eV. The sphere's plasmon needs ε₁ near −3.5 and a small ε₂.", "From 0.81 eV to 1.01 eV the crystal is hyperbolic: ε₁ is negative for one polarisation and positive for another, and in both larger in size than ε₂. The loss matters least at 0.88 eV, where ε is −61 + 39i across c and 19 + 16i along c. Its lower end is set by the positive ε₁, and just beyond it ε is 15 + 15i along c. Its upper end is set by the positive ε₁, and just beyond it ε is 21 + 21i along c."]}, "run_times": {"this_property": ["r²SCAN single point with independent-particle optics (8 atoms, 400 k-points, 118 bands, k·p interpolation between the k-points): 54 s on 4 vCPUs (AMD EPYC)."]}}